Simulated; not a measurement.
{"formula": "MgRh6Sb4", "space_group": "P-6m2", "property": "plasma frequency and Fermi velocity", "method": {"name": "r²SCAN", "program": "The DFT code and BoltzTraP2 26.3.1", "known_error": "In our tests on 28 metals, its plasma frequencies missed the measured ones by 13% in the median and were mostly too high, most of all in the magnets Fe and FeSn, at 1.7 and 2.6 times the measured."}, "notes": ["BoltzTraP2 interpolated the bands from 1525 irreducible k-points. The sums over the Fermi surface are at 300 K, without spin–orbit coupling. The plasma frequency is Drude's, unscreened. All electrons are taken to have one mean free path λ, which isn't calculated. Correlations that make electrons heavier are left out."], "structure": {"cell": {"a": 7.693, "c": 3.811}, "sites": [["Mg", "1a", 0, 0, 0], ["Rh", "3j", 0.5342, 0.4658, 0], ["Rh", "3k", 0.1957, 0.8043, 0.5], ["Sb", "1c", "1/3", "2/3", 0], ["Sb", "3k", 0.8128, 0.1872, 0.5]], "relaxed_in": "r²SCAN", "starting_structure": "a calculated one from the Alexandria database"}, "values": {"plasma_frequency_eV": 3.01, "rms_fermi_velocity_1e5_m_per_s": 3.66, "resistivity_times_mean_free_path_1e-16_ohm_m2": 23.2, "lowest_plasma_frequency_eV": 2.85, "highest_plasma_frequency_eV": 3.3, "resistivity_times_mean_free_path_along_best_axis_1e-16_ohm_m2": 19.5, "resistivity_times_mean_free_path_along_worst_axis_1e-16_ohm_m2": 25.6}, "ground_state": {"method": "r²SCAN", "program": "dft", "energy_above_hull_meV_per_atom": 69, "magnetic_order": "none"}, "notes_on_the_results": {"notes": ["The plasma frequency is 2.85 eV in the ab plane and 3.30 along c, with a root mean square of 3.01. On their own k-mesh, these sums have 0.46 states per eV and atom at the Fermi level.", "The resistivity times λ is 25.6 × 10⁻¹⁶ Ω m² in the ab plane and 19.5 along c, with a harmonic mean of 23.2."]}, "run_times": {"this_property": ["r²SCAN single point with band energies (11 atoms, 250 k-points, bands at 49 k-points): 21 s on 4 vCPUs (AMD EPYC).", "r²SCAN single point with band energies, 9 runs (11 atoms, 250 k-points): from 14 s (bands at 108 k-points) to 36 s (bands at 320 k-points) on 16 vCPUs (AMD EPYC), summing to 4.5 min.", "BoltzTraP2, band interpolation and Boltzmann transport, 5 runs (11 atoms, 5 bands): from 3 s (49 irreducible k-points) to 19 s (1,525 irreducible k-points) on 4 vCPUs (AMD EPYC), summing to 37 s.", "Together these used 76 vCPU-minutes."]}}